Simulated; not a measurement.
{"material": "amorphous SiO₂/largely crystalline HfO₂ with an oxide layer of Na", "family": "dipole layers between amorphous silica and largely crystalline hafnia", "design": {"dopant": "Na", "codopant": null, "share": 50}, "added_cations_1e14_per_cm2": {"Na": 7.26}, "method": "Learned potentials made this structure. NEP89 quenched the two films, and PET-MAD relaxed them, and then, with every mass set to 25 u, melted the middle of the stack at 5000 K, held it at 3200 K for 4.5 ps, cooled it to 1400 K in 9 ps and then to 100 K, and relaxed it. r²SCAN at 500 eV (PAW, Γ point, dipole correction) then relaxed it for up to 12 steps, towards 0.12 eV/Å. Atoms tagged 0 stayed where the potentials put them, and those tagged 2 moved as one body. The undoped stacks' and crystalline oxides' values were calculated beforehand in the DFT code, with the same PAW files. A threshold shift is the vacuum step of a blank, which is the same stack with a layer of HfO₂, less this stack's.", "check_against_measurements": "This method missed its check: for six elements, differences between mean shifts were 0.32 V off, where 0.25 was allowed and predicting no change gives 0.44. That supports a large change's direction, and not its size. The other quantities are unchecked. No measured shift was compared for Na.", "limits": "There is no silicon channel, gate metal or fixed charge, and the layer was put at the interface by hand. The potentials have no explicit long-range electrostatics. PET-MAD's energies favour large dipoles more than r²SCAN's do, so it probably exaggerates differences between layers. The slab's free faces can set its gap. The melt's height is fixed by an assumed volume for each oxide, which the added thickness mostly repeats.", "note": "This is one small glass. Its step scatters from glass to glass by 0.6 to 1.2 V, depending on the layer, so only the mean of many is a prediction. A state's shares are as the DFT code divides it among the atoms, and another division would give other shares.", "zero_of_the_shifts": "The blank only adds HfO₂ to HfO₂, which should shift nothing, yet its vacuum step lies 0.26 ± 0.05 V from that of the stack with no layer, for an unknown cause. So the zero of these shifts is unsure by about that much, and those from the blank were mostly more negative than the measured ones.", "threshold_shift_of_all_cells_V": {"mean": -1.595, "standard_error": 0.097, "cells": 127, "mean_from_the_stack_with_no_layer": -1.33}, "r2SCAN": {"vacuum_step_hafnia_less_silica_eV": -0.479, "slab_gap_eV": 4.347, "highest_filled_state_shares": {"O": 0.94, "Si": 0.0, "Hf": 0.04, "Na": 0.02}, "lowest_empty_state_shares": {"O": 0.46, "Si": 0.03, "Hf": 0.45, "Na": 0.05}, "threshold_shift_V": -1.449, "largest_force_left_eV_per_angstrom": 0.12, "dopants": {"Na": {"effective_coordination_number": 3.98, "oxygen_bond_angstrom": 2.357, "share_of_its_oxygens_on_Si": 0.52, "share_of_its_oxygens_on_Hf": 0.56}}, "Si_O_Si_bridges": 46, "oxygens_on_one_Si": 5, "O_O_bonds": 0}, "structure_from_the_learned_potentials": {"cell_angstrom": [10.5, 10.5, 28.0], "elements": "O O O O Si O O Si Si Si O O Si O O O O Si Si O O O O O Si Si O Si O O O O O Si Si Si O Si Si Si Si O O O O O O Si O O O O O O O O O O Si Si Si O O Si O O Si O O O Si O O O O O Hf O O Hf O O O O Hf O O O O O O O Hf O Hf O Hf O O Hf O O Hf Hf Hf Hf O Hf Hf O O Hf O O Hf O O O O O O Hf Hf O Hf O O O O O Hf Hf Hf O O Hf O Hf O O Hf O O O O Na O Na Na Na O Na Na O Na Na", "tags": "101101000001100010010001011001010111111110001101100101011110111010010001211112222122122111112211122211121112211212122121211121121212222212211222111111111111", "positions_angstrom": [[2.717, 6.962, 10.04], [8.428, 9.501, 7.363], [1.251, 2.658, 9.557], [2.644, 5.391, 12.072], [6.46, 1.243, 5.886], [8.696, 10.287, 11.302], [7.334, 5.438, 5.604], [0.918, 10.482, 6.401], [5.293, 10.36, 8.131], [8.407, 6.592, 6.062], [3.147, 2.494, 5.97], [0.198, 6.178, 12.958], [7.865, 8.925, 11.219], [2.041, 4.934, 5.94], [6.105, 4.55, 7.853], [6.341, 0.931, 7.479], [5.179, 10.346, 9.728], [0.314, 2.493, 8.213], [7.405, 8.448, 8.058], [1.965, 9.911, 10.136], [0.814, 1.424, 7.123], [8.409, 8.034, 5.231], [5.873, 8.886, 7.67], [4.632, 5.196, 10.072], [0.693, 5.272, 6.808], [5.283, 10.349, 11.344], [5.703, 1.37, 11.832], [3.574, 0.929, 6.015], [9.287, 2.164, 8.606], [5.309, 2.776, 9.636], [3.861, 0.274, 7.49], [3.85, 10.043, 11.979], [2.281, 0.068, 5.503], [0.722, 9.47, 9.205], [3.751, 6.174, 11.057], [1.027, 5.219, 11.96], [8.193, 5.422, 13.106], [1.203, 6.69, 9.544], [9.032, 1.027, 10.046], [9.187, 6.75, 13.263], [2.23, 10.272, 11.722], [7.872, 6.982, 7.554], [10.147, 10.115, 5.452], [5.003, 0.852, 5.217], [6.382, 9.274, 11.879], [0.278, 7.994, 9.692], [0.218, 3.897, 7.472], [6.417, 2.312, 10.723], [1.927, 1.388, 11.799], [9.927, 5.966, 6.036], [1.153, 6.205, 8.035], [4.652, 6.956, 12.05], [7.592, 0.254, 5.226], [1.528, 9.479, 12.88], [3.555, 4.084, 7.98], [7.451, 1.407, 9.925], [5.945, 4.073, 13.578], [7.244, 3.609, 11.31], [0.885, 2.407, 11.132], [6.264, 4.364, 6.222], [7.401, 3.997, 12.922], [10.039, 0.004, 9.313], [0.513, 5.528, 10.447], [4.898, 4.13, 8.894], [9.838, 1.937, 11.166], [6.743, 2.852, 5.772], [3.355, 4.049, 6.355], [0.806, 3.647, 12.181], [0.94, 9.397, 7.605], [4.732, 4.597, 5.666], [8.635, 9.6, 5.754], [7.602, 8.442, 9.674], [4.488, 9.52, 20.968], [8.535, 7.747, 12.126], [9.148, 7.467, 14.696], [3.434, 2.526, 17.299], [6.509, 2.634, 15.23], [7.256, 0.773, 22.728], [1.959, 9.518, 20.762], [0.716, 2.52, 22.35], [7.256, 7.776, 22.739], [0.415, 7.708, 18.708], [7.256, 4.269, 22.734], [4.813, 4.274, 22.776], [4.376, 0.641, 17.41], [4.813, 7.768, 22.779], [4.492, 2.522, 20.963], [0.695, 0.954, 18.323], [8.485, 0.779, 19.056], [3.12, 4.33, 19.186], [6.006, 4.07, 18.739], [5.492, 9.239, 17.637], [5.961, 2.521, 22.357], [9.735, 9.519, 20.971], [4.419, 4.514, 17.618], [3.085, 5.943, 16.999], [7.34, 2.568, 18.691], [4.814, 0.772, 22.779], [7.208, 6.029, 20.779], [5.96, 9.52, 22.36], [0.312, 9.38, 16.854], [4.757, 7.745, 15.194], [9.666, 0.577, 17.003], [0.711, 6.021, 22.353], [1.917, 2.548, 18.679], [1.649, 9.406, 18.537], [3.141, 0.644, 19.122], [3.373, 7.77, 21.248], [5.956, 6.021, 22.36], [8.483, 4.242, 19.145], [3.005, 9.607, 16.931], [8.62, 7.772, 21.261], [5.358, 3.989, 15.986], [7.206, 9.522, 20.775], [7.264, 5.894, 18.647], [4.49, 6.022, 20.96], [10.069, 4.274, 22.781], [7.909, 2.398, 16.735], [2.01, 7.774, 22.726], [5.472, 6.392, 17.876], [9.736, 6.024, 20.967], [1.552, 5.997, 18.414], [7.168, 9.655, 18.639], [8.214, 9.574, 16.914], [3.376, 4.272, 21.245], [7.998, 7.819, 19.102], [5.959, 1.035, 18.582], [1.963, 2.523, 20.762], [0.54, 6.234, 16.636], [2.01, 4.267, 22.719], [4.192, 7.753, 17.034], [3.378, 0.771, 21.245], [8.624, 4.272, 21.26], [10.07, 0.772, 22.779], [9.739, 2.524, 20.967], [0.715, 9.518, 22.352], [3.0, 7.82, 18.95], [8.627, 0.772, 21.257], [2.01, 0.768, 22.716], [8.037, 2.781, 13.79], [9.672, 7.572, 16.757], [1.96, 6.027, 20.766], [10.067, 7.769, 22.783], [7.212, 2.526, 20.773], [10.268, 1.218, 15.365], [3.432, 8.238, 13.424], [8.3, 6.127, 17.024], [3.954, 4.884, 14.119], [9.687, 4.27, 16.653], [1.432, 10.185, 15.001], [5.445, 1.021, 15.642], [8.376, 4.278, 9.138], [9.499, 1.079, 13.29], [0.765, 4.086, 18.268], [6.448, 9.384, 15.386], [6.165, 6.756, 13.604]]}, "structure_after_r2SCAN": {"cell_angstrom": [10.5, 10.5, 28.0], "elements": "O O O O Si O O Si Si Si O O Si O O O O Si Si O O O O O Si Si O Si O O O O O Si Si Si O Si Si Si Si O O O O O O Si O O O O O O O O O O Si Si Si O O Si O O Si O O O Si O O O O O Hf O O Hf O O O O Hf O O O O O O O Hf O Hf O Hf O O Hf O O Hf Hf Hf Hf O Hf Hf O O Hf O O Hf O O O O O O Hf Hf O Hf O O O O O Hf Hf Hf O O Hf O Hf O O Hf O O O O Na O Na Na Na O Na Na O Na Na", "tags": "101101000001100010010001011001010111111110001101100101011110111010010001211112222122122111112211122211121112211212122121211121121212222212211222111111111111", "positions_angstrom": [[2.739, 6.967, 9.946], [8.428, 9.501, 7.363], [1.239, 2.663, 9.562], [2.592, 5.588, 12.074], [6.46, 1.243, 5.886], [8.698, 10.291, 11.285], [7.334, 5.438, 5.604], [0.918, 10.482, 6.401], [5.293, 10.36, 8.131], [8.407, 6.592, 6.062], [3.147, 2.494, 5.97], [0.064, 6.144, 12.948], [7.845, 8.938, 11.2], [2.041, 4.934, 5.94], [6.105, 4.55, 7.853], [6.341, 0.931, 7.479], [5.153, 10.329, 9.727], [0.314, 2.493, 8.213], [7.405, 8.448, 8.058], [2.043, 9.959, 10.045], [0.814, 1.424, 7.123], [8.409, 8.034, 5.231], [5.873, 8.886, 7.67], [4.61, 5.144, 10.099], [0.693, 5.272, 6.808], [5.238, 10.326, 11.342], [5.653, 1.365, 11.798], [3.574, 0.929, 6.015], [9.287, 2.164, 8.606], [5.254, 2.716, 9.555], [3.861, 0.274, 7.49], [3.806, 10.036, 11.991], [2.281, 0.068, 5.503], [0.753, 9.495, 9.2], [3.764, 6.225, 10.992], [0.991, 5.271, 11.956], [8.068, 5.326, 12.935], [1.205, 6.71, 9.529], [9.031, 1.044, 10.029], [9.009, 6.667, 13.161], [2.198, 10.266, 11.653], [7.872, 6.982, 7.554], [10.147, 10.115, 5.452], [5.003, 0.852, 5.217], [6.383, 9.316, 11.892], [0.307, 8.027, 9.7], [0.218, 3.897, 7.472], [6.366, 2.26, 10.634], [1.871, 1.367, 11.798], [9.927, 5.966, 6.036], [1.153, 6.205, 8.035], [4.706, 7.086, 11.87], [7.592, 0.254, 5.226], [1.393, 9.372, 12.653], [3.555, 4.084, 7.98], [7.431, 1.348, 9.887], [5.694, 4.121, 13.336], [7.159, 3.582, 11.177], [0.866, 2.426, 11.137], [6.264, 4.364, 6.222], [7.188, 3.962, 12.797], [10.084, 0.034, 9.345], [0.495, 5.561, 10.435], [4.898, 4.13, 8.894], [9.799, 2.003, 11.155], [6.743, 2.852, 5.772], [3.355, 4.049, 6.355], [0.875, 3.685, 12.165], [0.94, 9.397, 7.605], [4.732, 4.597, 5.666], [8.635, 9.6, 5.754], [7.577, 8.482, 9.658], [3.804, 9.11, 20.558], [8.51, 7.688, 11.983], [8.742, 7.359, 14.562], [2.747, 2.112, 16.887], [5.927, 2.331, 14.809], [6.573, 0.364, 22.317], [1.275, 9.108, 20.352], [0.033, 2.111, 21.94], [6.573, 7.366, 22.329], [-0.228, 7.315, 18.427], [6.573, 3.859, 22.324], [4.13, 3.864, 22.366], [3.716, 0.256, 16.965], [4.13, 7.358, 22.369], [3.809, 2.113, 20.553], [0.015, 0.515, 18.102], [7.801, 0.394, 18.664], [2.436, 3.915, 18.774], [5.304, 3.648, 18.299], [4.818, 8.846, 17.239], [5.278, 2.111, 21.946], [9.052, 9.11, 20.56], [3.708, 4.094, 17.198], [2.385, 5.544, 16.584], [6.645, 2.176, 18.289], [4.131, 0.363, 22.369], [6.524, 5.619, 20.368], [5.277, 9.11, 21.95], [-0.366, 8.995, 16.586], [4.224, 7.246, 14.897], [9.032, 0.194, 16.735], [0.028, 5.611, 21.942], [1.234, 2.136, 18.274], [1.018, 9.021, 18.182], [2.502, 0.225, 18.702], [2.69, 7.361, 20.837], [5.273, 5.612, 21.95], [7.785, 3.844, 18.734], [2.345, 9.203, 16.513], [7.937, 7.362, 20.851], [4.656, 3.56, 15.564], [6.523, 9.112, 20.364], [6.563, 5.467, 18.221], [3.807, 5.613, 20.55], [9.385, 3.865, 22.371], [7.215, 2.032, 16.349], [1.326, 7.364, 22.316], [4.748, 5.965, 17.54], [9.053, 5.614, 20.556], [0.876, 5.57, 18.053], [6.47, 9.283, 18.236], [7.536, 9.23, 16.546], [2.693, 3.862, 20.834], [7.419, 7.407, 18.607], [5.285, 0.629, 18.16], [1.28, 2.113, 20.352], [-0.244, 5.822, 16.402], [1.326, 3.858, 22.309], [3.525, 7.346, 16.685], [2.695, 0.361, 20.835], [7.941, 3.863, 20.849], [9.386, 0.362, 22.369], [9.056, 2.115, 20.557], [0.032, 9.108, 21.941], [2.354, 7.417, 18.575], [7.943, 0.362, 20.846], [1.326, 0.359, 22.305], [7.704, 2.701, 13.661], [8.939, 7.222, 16.676], [1.277, 5.617, 20.356], [9.384, 7.359, 22.373], [6.528, 2.117, 20.362], [9.798, 0.975, 15.229], [3.135, 8.053, 13.176], [7.526, 5.727, 16.562], [3.702, 5.009, 14.054], [9.036, 3.863, 16.165], [0.779, 9.73, 14.74], [4.857, 0.698, 15.235], [8.487, 4.299, 9.289], [9.19, 1.103, 13.16], [0.074, 3.652, 17.9], [5.818, 9.079, 14.983], [5.991, 6.501, 13.6]]}, "run_times": ["melt and quench of 2 cells with the learned potential PET-MAD, 64 runs (156 atoms): 2,113 to 5,849 s each on 4 vCPUs (AMD EPYC, Intel Xeon).", "r²SCAN relaxation, 127 runs (156 atoms): 108 to 734 s each on 16 vCPUs (AMD EPYC, Intel Xeon).", "HSE06 single point, 4 runs (156 atoms): 373 to 751 s each on 16 vCPUs (AMD EPYC, Intel Xeon)."]}